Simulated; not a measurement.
{"step": "Al(Me-amd)(CH3)2* → Al(Me-amd)(CH3)* + CH3*", "abbreviations": {"Me-amd": "N,N'-dimethylacetamidinate, C4H9N2"}, "face": "η₂-CuAl(001)", "about": "Part of a network of reactions for the thermal atomic layer deposition of CuAl on itself. The slab was cut from the crystal at rev-vdW-DF2's lattice (a = 12.064, b = 4.085, c = 6.914 Å), and is 11.3 Å thick, with its lowest 70% of atoms held and Al and Cu outermost. That cell is monoclinic, with β = 124.9°. In rev-vdW-DF2 it had the lowest surface energy of 43 endings of 6 low-index faces that aren't polar, each in its smallest cell, at chemical potentials midway between those of the film's equilibria with its two neighbouring solids. In rev-vdW-DF2's tests of this slab with Cl, CO and an adatom, a finer k-mesh than the energies' moved an energy of adsorption by up to 0.02 eV (1.6%), a wider cell (where the site was the same) by 0.01 eV (1.1%), and more held layers by 0.05 eV (3.6%), where the percentages are of those energies' mean size. The film is taken to be this form of the crystal, though it may grow in another, or be amorphous.", "method": "Plane-wave PAW DFT in our DFT code. rev-vdW-DF2 made the structures and vibrations, from starts that learned potentials proposed, and r²SCAN+rVV10, optB88-vdW and RPBE are single points on those structures. optB88-vdW is close kin to rev-vdW-DF2, so their agreement shows little, and RPBE has no dispersion, so it binds large fragments too weakly. A star marks what is adsorbed. Each fragment is alone in its cell on a clean face, where a film that grows is crowded and rough. Energies are electronic, with no zero-point energy unless they say so. The slab is Al60Cu55, with its lowest 80 atoms held, in a cell of 1.23 nm² by 30 Å, with a dipole correction. Its k-mesh is 2×2 shifted for structures and 3×3 shifted for energies, which are extrapolated from a Gaussian smearing of 0.2 eV. Each energy had a search for lower electronic states. rev-vdW-DF2's also tested for a magnet, and the other methods have spin only where it found one. Wavenumbers are with the slab held still, so by the reduced mass the stretch of a bond to one of its atoms is too low, by up to about half where that atom is much the lighter. Reactants and products are each at their lowest found, and apart, from runs that aren't among those timed here. Free molecules and solids were relaxed in rev-vdW-DF2 too, in cells and meshes of their own, and each method has one cutoff for them and the slab. Atoms count as bonded within 1.22 times the sum of their covalent radii plus 0.1 Å, and hollows of different stacking aren't told apart.", "search": "The learned potential PET-MAD began 18 scans and 40 guesses with the bonds half made, and refined the lowest, which it also tried at 24 other places. Another learned potential climbed from 32 copies of the lowest tops. DFT tried 4 of the lowest paths, and a lower one may exist. Moves between sites and conformers are taken to be faster than the step. One calculator jumped between all these structures, which is the likely cause of any warning on its trajectory's energy.", "known_errors": ["Against 15 barriers of small molecules on Ru, Rh, Ir and NiAl, derived from measurements (three are those of functionals that match molecular beams, one of them RPBE), the mean absolute error was 0.41 eV (46% of the mean size) in rev-vdW-DF2, 0.50 (55%) in r²SCAN+rVV10, 0.35 (39%) in optB88-vdW and 0.16 (18%) in RPBE. On average rev-vdW-DF2 put the 7 from the gas 0.56 eV (77%) too low, the 5 splittings on the surface 0.29 eV (31%) too low and the 3 recombinations 0.28 eV (22%) too high. In rev-vdW-DF2, 29 differences between them of over 0.2 eV (0.87 on average) were 58% off, and 86% had the right sign. So rev-vdW-DF2 missed our pass mark (0.2 eV and 25%, with differences under 50% off and 85% right in sign). RPBE met it. Trends between faces are barely tested. No measured case had a halogen, a precursor or a large ligand, or was on Mo or a silicide.", "In all 26 whole reactions that were checked against tabulated enthalpies (of metal halides, carbonyls and RuO₄), all four methods put the way from the gaseous precursor to the film too far uphill, by a mean 1.6 to 1.9 eV a molecule (47% to 57% of the mean size). Their spread doesn't show this error, and how it's shared among the steps is unknown.", "A random 162 steps were searched again on PET-MAD alone, about three times as hard and from another seed. In rev-vdW-DF2 its top was over 0.1 eV lower (about 14% of a typical barrier) in 24, and that much higher in 11. Only 10 of the lower ones were converged saddles that lead to the products, and those were at most 0.5 eV lower.", "As a test of the program alone, VASP made r²SCAN+rVV10 single points on the same structures for 1099 steps of smaller fragments without spin. Its barriers differed from our DFT code's by a mean 0.004 eV (0.6% of their mean size), and by at most 0.03."], "outcome": "The top is a saddle that was converged on DFT's forces, with a negative curvature along its mode. DFT relaxations from its two sides gave the structures before and after it. Those could stop at 0.05 eV/Å, so either may be a shelf and no true minimum.", "top_above_the_reactants_eV": {"rev-vdW-DF2": 0.42, "r²SCAN+rVV10": 0.34, "optB88-vdW": 0.51, "RPBE": 0.13, "range": "0.38 eV, 109% of their mean size (0.17 eV without RPBE)"}, "top_above_the_free_molecule_eV": {"rev-vdW-DF2": -1.49, "r²SCAN+rVV10": -1.64, "optB88-vdW": -1.61, "RPBE": 0.04, "range": "1.68 eV, 141% of their mean size (0.15 eV without RPBE)", "signs": "differ, but only by RPBE's"}, "reaction_energy_eV": {"rev-vdW-DF2": -0.77, "r²SCAN+rVV10": -0.77, "optB88-vdW": -0.75, "RPBE": -0.87, "range": "0.12 eV, 15% of their mean size (0.02 eV without RPBE)", "signs": "agree"}, "rates": {"about": "By transition-state theory, at kT/h over the highest in free energy of the top and the two sides, with no tunnelling, diffusion or count of equivalent paths. Where two fragments meet, a constant is per site, and is to be multiplied by both coverages. The adsorbate's atoms vibrate harmonically on a rigid slab, with imaginary modes and those under 50 cm⁻¹ raised to that, which understates the entropy of what is loosely bound.", "°C": [200, 300, 400], "forward": {"rev-vdW-DF2_zero_point_change_to_the_top_eV": 0.0, "rev-vdW-DF2_prefactor_over_the_top_at_300_°C_per_s": "3.8e+13", "log10_rate_constant_per_s": {"rev-vdW-DF2": [9.1, 9.9, 10.5], "r²SCAN+rVV10": [9.8, 10.5, 11.0], "optB88-vdW": [8.1, 9.1, 9.8], "RPBE": [12.1, 12.4, 12.6], "range": [4.0, 3.3, 2.8], "range_without_RPBE": [1.7, 1.4, 1.2]}}, "backward": {"rev-vdW-DF2_zero_point_change_to_the_top_eV": 0.01, "rev-vdW-DF2_prefactor_over_the_top_at_300_°C_per_s": "1.5e+13", "log10_rate_constant_per_s": {"rev-vdW-DF2": [0.4, 2.6, 4.2], "r²SCAN+rVV10": [1.1, 3.2, 4.7], "optB88-vdW": [-0.4, 2.0, 3.7], "RPBE": [2.3, 4.2, 5.6], "range": [2.7, 2.2, 1.9], "range_without_RPBE": [1.5, 1.2, 1.0]}}, "from_the_gas": {"about": "Of an ideal gas that is trapped at every collision, and then either leaves or takes this step, on 15 sites a nm².", "collisions_per_site_and_s_at_10_Pa": [6800.0, 6200.0, 5700.0], "log10_chance_per_collision": {"rev-vdW-DF2": [0.0, 0.0, 0.0], "r²SCAN+rVV10": [0.0, 0.0, 0.0], "optB88-vdW": [0.0, 0.0, 0.0], "RPBE": [-8.7, -8.5, -8.3], "range": [8.7, 8.5, 8.3], "range_without_RPBE": [0.0, 0.0, 0.0]}}}, "in_rev-vdW-DF2": {"apart": {"Al(Me-amd)(CH3)2*": "N to 1 Al (×2); C to 1 Al", "Al(Me-amd)(CH3)*": "Al to 2 Al and 1 Cu; N to 1 Al (×2); C to 1 Al", "CH3*": "C to 1 Al"}, "along_the_path": {"before": {"eV_against_the_top_on_the_structures_mesh": -0.01, "parting_Al1–C6_Å": 2.21, "bonded": "Al to 1 Al and 1 Cu; C to 1 Al; N to 1 Al"}, "top": {"eV_against_the_top_on_the_structures_mesh": 0.0, "parting_Al1–C6_Å": 2.47, "bonded": "Al to 1 Al and 1 Cu; C to 1 Al; N to 1 Al"}, "after": {"eV_against_the_top_on_the_structures_mesh": -0.3, "parting_Al1–C6_Å": 3.73, "bonded": "Al to 1 Al and 1 Cu; C to 1 Al; N to 1 Al"}}, "at_the_top": {"bonds_to_the_slab_Å": {"Al1–Cu(s)": [2.32], "Al1–Al(s)": [2.88], "C6–Al(s)": [2.1], "N20–Al(s)": [1.97]}, "own_bonds_Å": {"Al1–C2": 1.97, "Al1–C6": 2.47, "Al1–N14": 1.95, "C10–N14": 1.47, "N14–C15": 1.33, "C15–C16": 1.51, "C15–N20": 1.35, "N20–C21": 1.47}, "bader_charge_e": -0.37, "bader_charges_e": {"Al1": 2.11, "C2": -0.7, "C6": -0.79, "C10": 0.32, "N14": -1.35, "C15": 1.0, "C16": 0.0, "N20": -1.34, "C21": 0.3}, "work_function_eV": {"clean": 4.09, "with_it": 3.23}, "d_band_centre_of_the_bonded_atoms_when_clean_eV": -3.45, "largest_move_of_a_slab_atom_Å": 0.49, "wavenumbers_cm-1": "37i 52 70 85 88 95 109 120 125 132 151 181 188 225 230 234 238 262 298 339 389 398 408 508 514 558 601 613 638 653 660 821 967 999 1022 1079 1086 1109 1128 1150 1171 1185 1343 1352 1369 1388 1393 1399 1405 1409 1416 1435 1437 1444 1449 1461 1502 2851 2872 2910 2918 2928 2945 2958 2962 2986 2994 2998 2998 3003 3023 3066", "structure_Å": "Al1 0.00 0.00 2.07; C2 -1.51 -0.35 3.29; H3 -2.19 -1.13 2.90; H4 -2.10 0.57 3.43; H5 -1.17 -0.69 4.29; C6 0.90 -2.29 2.34; H7 -0.04 -2.80 2.60; H8 1.15 -1.62 3.20; H9 1.71 -3.03 2.40; C10 2.49 0.98 3.44; H11 3.31 1.52 2.96; H12 2.68 -0.09 3.28; H13 2.52 1.17 4.52; N14 1.18 1.33 2.86; C15 0.80 2.60 2.87; C16 1.61 3.62 3.62; H17 1.31 4.65 3.38; H18 2.67 3.52 3.34; H19 1.55 3.47 4.71; N20 -0.32 2.98 2.20; C21 -1.00 4.19 2.68; H22 -1.02 4.22 3.78; H23 -2.03 4.17 2.31; H24 -0.53 5.12 2.31; Al(s) 1.15 -1.95 0.28; Cu(s) 0.18 0.33 -0.22; Al(s) -0.76 2.55 0.32"}}, "notes": ["No barrier was sought between the gas and its adsorbed state."], "run_times": ["a search for a fragment's poses with the learned potential PET-MAD (139 atoms): 1,678 s on 16 vCPUs (Intel Xeon).", "a search for a step's saddles with the learned potential PET-MAD (139 atoms): 2,453 s on 16 vCPUs (Intel Xeon).", "rev-vdW-DF2 search for a saddle and its ends in our DFT code, with the learned potential PET-MAD choosing the steps, 2 runs (139 atoms): 610 to 2,173 s each on 16 vCPUs (AMD EPYC, Intel Xeon).", "rev-vdW-DF2 relaxation of a slab in our DFT code (115 atoms): 109 s on 16 vCPUs (Intel Xeon).", "rev-vdW-DF2 single point on a slab in our DFT code, with a search for lower electronic states, 3 runs (115 to 139 atoms): 36 to 1,362 s each on 16 vCPUs (AMD EPYC, Intel Xeon).", "r²SCAN+rVV10 single point on a slab in our DFT code, with a search for lower electronic states, 2 runs (115 to 139 atoms): 228 to 520 s each on 16 vCPUs (AMD EPYC, Intel Xeon).", "optB88-vdW single point on a slab in our DFT code, with a search for lower electronic states, 2 runs (115 to 139 atoms): 135 to 205 s each on 16 vCPUs (Intel Xeon).", "RPBE single point on a slab in our DFT code, with a search for lower electronic states, 2 runs (115 to 139 atoms): 85 to 97 s each on 16 vCPUs (AMD EPYC).", "searches for saddles and their ends with a learned potential, and not DFT (139 atoms): 41 s on one shared H100.", "rev-vdW-DF2 force constants of an adsorbate by finite differences in our DFT code, 4 runs (139 atoms): 796 to 1,143 s each on 16 vCPUs (AMD EPYC)."]}